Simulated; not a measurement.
{"formula": "Tl2FeTiO6", "space_group": "R3", "property": "plasma frequency and Fermi velocity", "method": {"name": "r²SCAN+U (U = 2.5 eV on Fe and 1.4 eV on Ti)", "program": "The DFT code and BoltzTraP2 26.3.1", "known_error": "In our tests on 28 metals, its plasma frequencies missed the measured ones by 13% in the median and were mostly too high, most of all in the magnets Fe and FeSn, at 1.7 and 2.6 times the measured."}, "notes": ["BoltzTraP2 interpolated the bands from 454 irreducible k-points. The sums over the Fermi surface are at 300 K, without spin–orbit coupling. The plasma frequency is Drude's, unscreened. All electrons are taken to have one mean free path λ, which isn't calculated. Correlations that make electrons heavier are left out.", "These figures depend on the U, and this method can leave a real Mott insulator metallic.", "These are the figures of the magnetic order that is given, and can change much with that order.", "The remaining notes are on the crystal's structure and ground state.", "r²SCAN+U can choose the wrong magnetic order, or give one to a crystal that really has none."], "caution": "Some of these results are doubtful; see the notes after them.", "values": {"plasma_frequency_eV": 1.01, "rms_fermi_velocity_1e5_m_per_s": 1.79, "resistivity_times_mean_free_path_1e-16_ohm_m2": 104, "lowest_plasma_frequency_eV": 0.85, "highest_plasma_frequency_eV": 1.28, "resistivity_times_mean_free_path_along_best_axis_1e-16_ohm_m2": 97.2, "resistivity_times_mean_free_path_along_worst_axis_1e-16_ohm_m2": 108}, "structure": {"cell": {"a": 5.471, "c": 13.814}, "sites": [["Tl", "3a", 0, 0, 0], ["Tl", "3a", 0, 0, 0.4952], ["Fe", "3a", 0, 0, 0.2341], ["Ti", "3a", 0, 0, 0.7372], ["O", "9b", 0.0669, 0.7234, 0.3079], ["O", "9b", 0.0979, 0.3358, 0.8057]], "relaxed_in": "r²SCAN+U (U = 2.5 eV on Fe and 1.4 eV on Ti)", "starting_structure": "a calculated one from the Alexandria database"}, "ground_state": {"method": "r²SCAN+U", "program": "dft", "energy_above_hull_meV_per_atom": 128, "magnetic_order": "antiferromagnetic"}, "notes_on_the_results": {"notes": ["The plasma frequency is 0.85 eV in the ab plane and 1.28 along c, with a root mean square of 1.01. On their own k-mesh, these sums have 0.15 states per eV and atom at the Fermi level.", "The resistivity times λ is 108 × 10⁻¹⁶ Ω m² in the ab plane and 97.2 along c, with a harmonic mean of 104.", "In this method it has few carriers, whose number rests on a slight overlap of the bands, so these figures are only rough.", "The remaining notes are on the crystal's structure and ground state.", "The crystal comes out as a metal with its U, which suits insulators: a U favours moments, and an order of charges or orbitals that would open a gap can be missed."]}, "run_times": {"this_property": ["r²SCAN+U single point with band energies, 5 runs (20 atoms, 400 k-points, spin-polarised): from 42 s (bands at 58 k-points) to 3.3 min (bands at 320 k-points) on 16 vCPUs (Intel Xeon), summing to 9.9 min.", "BoltzTraP2, band interpolation and Boltzmann transport, 3 runs (20 atoms, 6 bands): from 3 s (454 irreducible k-points) to 4 s (148 irreducible k-points) on 4 vCPUs (AMD EPYC), summing to 11 s.", "Together these used 2.7 vCPU-hours."]}}